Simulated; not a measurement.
{"series": "2 F at the O vacancy of amorphous Al₂O₃ in a stack of amorphous Al₂O₃ on amorphous InGaZn₄O₇, by its depth at interface 1, amorphous InGaZn₄O₇ under amorphous Al₂O₃", "what_changes": "its depth, and with it the local bonds and strain, which differ from site to site", "about": "These values are gathered from the members' own records, and the series may have further members that aren't given here. A pair of members is compared in the methods that have both. The methods disagree on it if two put it in opposite orders, each by more than any stated margin, and it's otherwise too close to tell if one is within that margin. Signs are counted likewise. A percentage is null where the mean size is within the margin. Agreement between methods doesn't show that they're right.", "quantities": [{"quantity": "the binding energy against the free atoms or radicals, in eV, with the Fermi level at mid-gap in amorphous InGaZn₄O₇", "methods_and_checks": ["Plane-wave PAW DFT, with waves that fade out about a cutoff of 510 eV and end at 561, the one k-point (¼, ¼, ¼) and 0.01 eV of Gaussian smearing. The meta-GGA r²SCAN and the screened hybrid HSE06 each relaxed all the atoms, at a fixed lattice. The learned potential PET-MAD proposed the forms. Each defect is in its lowest held charge, and a group such as OH is whole unless a note says otherwise. A layer's band edges are calculated apart, in the same functional on a k-mesh, and lined up by the potential at its inner atoms. They are the bulk material's, and lack a thin layer's confinement, though a monolayer's are those of the lone sheet. A crystal's have r²SCAN's shift from spin–orbit coupling, which nothing else has, and a glass's lie in the tails of its bands. Against 10 measured activation energies of H₂'s reaction with dangling bonds and of the H's loss, with zero-point terms, HSE06 was 0.35 eV off on average (16% of their size). That missed our marks, but beat predicting no change between like cases. The others' mean misses were: HISS 0.36 eV (17%), r²SCAN 0.39 eV (18%). At the Si and Ge of a channel, its barriers counted from H₂ in the gas were on average 0.33 eV too low (21%), and its energies to free an H atom 0.48 eV too high (18%). Some of the measured barriers count from H₂ dissolved in the oxide, which could move that first error by 0.1 eV (6%) either way. Those are all in Si, SiGe, SiC or SiO₂, and no other material's, passivant's or step's energy was checked. r²SCAN's anharmonic X–H stretches were on average 2.6% from 12 measured ones, some of them on free surfaces. That failed our check, as it did no better between like cases than predicting no change. Against 10 measured levels of dangling bonds at Si and SiC under SiO₂, HSE06 was 0.58 eV off on average (28% of the gap). That failed our check, as it did no better between like cases than predicting no change. On Si its +1/0 levels were on average 0.31 eV too low (28%), and its 0/−1 levels 0.13 eV too high (12%). On SiC those of a C adatom over a second-layer C, which may not be the measured centre, were 2.01 eV too high (62%). Against 46 measured levels of main-group defects in bulk crystals, placed in the middle of such stacks' channels, HSE06 gave a value for 43, and was 0.13 eV off on average (7% of the gap). That missed our marks, but beat predicting no change between like cases. Against 24 measured levels of transition metals placed likewise, HSE06 was 0.18 eV off on average (13% of the gap). That passed our check. Against 9 measured levels in insulators, which are less surely assigned, HSE06 gave a value for 7, and was 0.54 eV off on average (8% of the insulator's calculated gap), mostly too low. That missed our marks, but beat predicting no change between like cases. Against 36 measured valence offsets at insulators, HSE06 was 0.73 eV off on average (36% of their size), mostly too low. That missed our marks, but beat predicting no change between like cases. HSE06's isotropic hyperfine couplings were a median of 22% from 9 measured ones. That missed our marks, but beat predicting no change between like cases."], "members": [{"member": "at a depth of 0.1 Å (O255, which was bonded to two Al and two Zn)", "note": "At mid-gap HSE06 has the charge +2 when bare, and 0 with the passivant. Bare: In r²SCAN charge +2 lies 1.45 eV lower, by its relaxation alone, once the defect has moved to a site nearby, which isn't counted here.", "HSE06": 7.76, "HISS": 8.17, "r²SCAN": 9.04}, {"member": "at a depth of 0.7 Å (O94, which was bonded to two Al and one Zn)", "note": "At mid-gap HSE06 has the charge +2 when bare, and 0 with the passivant. Bare: In HSE06 these atoms have left their sites in the clean stack, by up to 2.1 Å: in charge +2, +1 and 0, Al163. The energies and levels of such a charge include that rearrangement. Bare: In charge +2 the atoms ended in different forms in HSE06 and r²SCAN, so part of their difference is one of structure.", "HSE06": 6.46, "HISS": 6.51, "r²SCAN": 7.78}, {"member": "at a depth of 1.9 Å (O101, which was bonded to four Al)", "note": "At mid-gap HSE06 has the charge +2 when bare, and 0 with the passivant. With the passivant: In HSE06's charge +2 the stack's own anions have bonded to each other (O94–O257), which takes two holes. A level that makes such a bond may be the stack's own, and the search reaches it beside only some defects.", "HSE06": 6.51, "HISS": 6.41, "r²SCAN": 7.85}, {"member": "at a depth of 5.2 Å (O250, which was bonded to three Al)", "note": "At mid-gap HSE06 has the charge +2 when bare, and 0 with the passivant. Bare: In r²SCAN charge +2 lies 0.43 eV lower, by its relaxation alone, once the defect has moved to a site nearby, which isn't counted here. Bare: In HSE06 these atoms have left their sites in the clean stack, by up to 1.8 Å: in charge +2, Al160. The energies and levels of such a charge include that rearrangement. With the passivant: In HSE06 these atoms have left their sites in the clean stack, by up to 1.8 Å: in charge 0, Al160. The energies and levels of such a charge include that rearrangement.", "HSE06": 6.38, "HISS": 6.35, "r²SCAN": 7.61}], "agreement": {"margin": 0.05, "all methods": {"on_each_member's_sign": {"agree": 4, "disagree": 0}, "on_each_pair's_order": {"agree": 5, "disagree": 1}}, "HISS against HSE06": {"on_each_member's_sign": {"agree": 4, "disagree": 0}, "on_each_pair's_order": {"agree": 5, "disagree": 0, "too_close_to_tell": 1}, "mean_difference": 0.0825, "mean_absolute_difference_as_percent_of_the_mean_size": 2.2, "mean_absolute_difference_in_changes_between_members_as_percent_of_their_mean_size": 38.4}, "r²SCAN against HSE06": {"on_each_member's_sign": {"agree": 4, "disagree": 0}, "on_each_pair's_order": {"agree": 5, "disagree": 0, "too_close_to_tell": 1}, "mean_difference": 1.29, "mean_absolute_difference_as_percent_of_the_mean_size": 19.1, "mean_absolute_difference_in_changes_between_members_as_percent_of_their_mean_size": 8.8}}}, {"quantity": "the energy that passivation takes up, in eV, with atoms exchanged with their elements and the Fermi level at mid-gap in amorphous InGaZn₄O₇", "methods_and_checks": ["Plane-wave PAW DFT, with waves that fade out about a cutoff of 510 eV and end at 561, the one k-point (¼, ¼, ¼) and 0.01 eV of Gaussian smearing. The meta-GGA r²SCAN and the screened hybrid HSE06 each relaxed all the atoms, at a fixed lattice. The learned potential PET-MAD proposed the forms. Each defect is in its lowest held charge, and a group such as OH is whole unless a note says otherwise. A layer's band edges are calculated apart, in the same functional on a k-mesh, and lined up by the potential at its inner atoms. They are the bulk material's, and lack a thin layer's confinement, though a monolayer's are those of the lone sheet. A crystal's have r²SCAN's shift from spin–orbit coupling, which nothing else has, and a glass's lie in the tails of its bands. Against 10 measured activation energies of H₂'s reaction with dangling bonds and of the H's loss, with zero-point terms, HSE06 was 0.35 eV off on average (16% of their size). That missed our marks, but beat predicting no change between like cases. The others' mean misses were: HISS 0.36 eV (17%), r²SCAN 0.39 eV (18%). At the Si and Ge of a channel, its barriers counted from H₂ in the gas were on average 0.33 eV too low (21%), and its energies to free an H atom 0.48 eV too high (18%). Some of the measured barriers count from H₂ dissolved in the oxide, which could move that first error by 0.1 eV (6%) either way. Those are all in Si, SiGe, SiC or SiO₂, and no other material's, passivant's or step's energy was checked. r²SCAN's anharmonic X–H stretches were on average 2.6% from 12 measured ones, some of them on free surfaces. That failed our check, as it did no better between like cases than predicting no change. Against 10 measured levels of dangling bonds at Si and SiC under SiO₂, HSE06 was 0.58 eV off on average (28% of the gap). That failed our check, as it did no better between like cases than predicting no change. On Si its +1/0 levels were on average 0.31 eV too low (28%), and its 0/−1 levels 0.13 eV too high (12%). On SiC those of a C adatom over a second-layer C, which may not be the measured centre, were 2.01 eV too high (62%). Against 46 measured levels of main-group defects in bulk crystals, placed in the middle of such stacks' channels, HSE06 gave a value for 43, and was 0.13 eV off on average (7% of the gap). That missed our marks, but beat predicting no change between like cases. Against 24 measured levels of transition metals placed likewise, HSE06 was 0.18 eV off on average (13% of the gap). That passed our check. Against 9 measured levels in insulators, which are less surely assigned, HSE06 gave a value for 7, and was 0.54 eV off on average (8% of the insulator's calculated gap), mostly too low. That missed our marks, but beat predicting no change between like cases. Against 36 measured valence offsets at insulators, HSE06 was 0.73 eV off on average (36% of their size), mostly too low. That missed our marks, but beat predicting no change between like cases. HSE06's isotropic hyperfine couplings were a median of 22% from 9 measured ones. That missed our marks, but beat predicting no change between like cases."], "members": [{"member": "at a depth of 0.1 Å (O255, which was bonded to two Al and two Zn)", "note": "At mid-gap HSE06 has the charge +2 when bare, and 0 with the passivant. Bare: In r²SCAN charge +2 lies 1.45 eV lower, by its relaxation alone, once the defect has moved to a site nearby, which isn't counted here.", "HSE06": -6.21, "HISS": -6.87, "r²SCAN": -7.32}, {"member": "at a depth of 0.7 Å (O94, which was bonded to two Al and one Zn)", "note": "At mid-gap HSE06 has the charge +2 when bare, and 0 with the passivant. Bare: In HSE06 these atoms have left their sites in the clean stack, by up to 2.1 Å: in charge +2, +1 and 0, Al163. The energies and levels of such a charge include that rearrangement. Bare: In charge +2 the atoms ended in different forms in HSE06 and r²SCAN, so part of their difference is one of structure.", "HSE06": -4.91, "HISS": -5.22, "r²SCAN": -6.07}, {"member": "at a depth of 1.9 Å (O101, which was bonded to four Al)", "note": "At mid-gap HSE06 has the charge +2 when bare, and 0 with the passivant. With the passivant: In HSE06's charge +2 the stack's own anions have bonded to each other (O94–O257), which takes two holes. A level that makes such a bond may be the stack's own, and the search reaches it beside only some defects.", "HSE06": -4.95, "HISS": -5.11, "r²SCAN": -6.13}, {"member": "at a depth of 5.2 Å (O250, which was bonded to three Al)", "note": "At mid-gap HSE06 has the charge +2 when bare, and 0 with the passivant. Bare: In r²SCAN charge +2 lies 0.43 eV lower, by its relaxation alone, once the defect has moved to a site nearby, which isn't counted here. Bare: In HSE06 these atoms have left their sites in the clean stack, by up to 1.8 Å: in charge +2, Al160. The energies and levels of such a charge include that rearrangement. With the passivant: In HSE06 these atoms have left their sites in the clean stack, by up to 1.8 Å: in charge 0, Al160. The energies and levels of such a charge include that rearrangement.", "HSE06": -4.83, "HISS": -5.05, "r²SCAN": -5.9}], "agreement": {"margin": 0.05, "all methods": {"on_each_member's_sign": {"agree": 4, "disagree": 0}, "on_each_pair's_order": {"agree": 5, "disagree": 1}}, "HISS against HSE06": {"on_each_member's_sign": {"agree": 4, "disagree": 0}, "on_each_pair's_order": {"agree": 5, "disagree": 0, "too_close_to_tell": 1}, "mean_difference": -0.337, "mean_absolute_difference_as_percent_of_the_mean_size": 6.5, "mean_absolute_difference_in_changes_between_members_as_percent_of_their_mean_size": 38.0}, "r²SCAN against HSE06": {"on_each_member's_sign": {"agree": 4, "disagree": 0}, "on_each_pair's_order": {"agree": 5, "disagree": 0, "too_close_to_tell": 1}, "mean_difference": -1.13, "mean_absolute_difference_as_percent_of_the_mean_size": 21.6, "mean_absolute_difference_in_changes_between_members_as_percent_of_their_mean_size": 9.1}}}]}